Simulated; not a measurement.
{"formula": "Sc4Cu3Ga16", "space_group": "P4/mmm", "property": "electric field gradients and quadrupole couplings", "method": {"name": "r²SCAN", "program": "dft", "known_error": "In our tests on 74 crystals, 83 quadrupole couplings of various elements lay typically 10% from the measured ones, and within 25% four times in five, though small ones can be far off."}, "caution": "Some of these results are doubtful; see the notes after them.", "values": {"sites": null}, "structure": {"cell": {"a": 6.016, "c": 10.588}, "sites": [["Sc", "4i", 0, 0.5, 0.1886], ["Cu", "1a", 0, 0, 0], ["Cu", "2e", 0, 0.5, 0.5], ["Ga", "2g", 0, 0, 0.2298], ["Ga", "2h", 0.5, 0.5, 0.1993], ["Ga", "4j", 0.2841, 0.2841, 0], ["Ga", "8r", 0.2574, 0.2574, 0.3751]], "relaxed_in": "r²SCAN", "starting_structure": "a calculated one from the Alexandria database"}, "ground_state": {"method": "r²SCAN", "program": "dft", "energy_above_hull_meV_per_atom": 47, "magnetic_order": "none"}, "notes_on_the_results": {"notes": ["The gradients are for atoms at rest. Vzz is the tensor's principal value of largest size, in 10²¹ V/m², and η its asymmetry. C_Q is the size of eQVzz/h, for ⁶³Cu, which has spin 3/2 and Q = −220 mb (Stone, IAEA, INDC(NDS)-0833, 2021). A site's number counts its element's sites in the structure's order. None is given as a value, since a gradient at Cu didn't settle.", "The gradient at Cu1 didn't settle, since its Vzz of about +0.19 changes by 0.14 on a coarser mesh of k-points.", "At Cu2, Vzz = +0.81 along c and η = 0.25, so ⁶³Cu has C_Q = 4.30 MHz and its NQR line at 2.17 MHz. A coarser mesh of k-points changes it by 5%.", "By Löwdin's projections, Cu2's d orbitals hold 9.67 electrons, and dxy + dx²−y² − (dxz + dyz)/2 − dz² is 0.00, with z along the axis of Vzz. These counts move charge from anions to cations, so they compare only between sites with like neighbours, and to about 0.03 electron. A positive imbalance makes Vzz more positive, but uneven p orbitals, which aren't counted, often outweigh it.", "Vzz at other sites: Sc +1.54, Ga1 +1.28, Ga2 +4.10, Ga3 −2.40, Ga4 +7.67.", "At another element's site that isn't called unsure, a coarser mesh of k-points may change the gradient by up to a quarter, or by 0.04 × 10²¹ V/m² where it is small."]}, "run_times": {"this_property": ["r²SCAN single point with electric field gradients, 2 runs (23 atoms): 15 s (216 k-points) and 49 s (486 k-points) on 16 vCPUs (Intel Xeon).", "r²SCAN single point (23 atoms, 216 k-points): 27 s on 16 vCPUs (Intel Xeon).", "Together these used 24 vCPU-minutes."]}}